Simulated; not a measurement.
{"material": "Fm-3m SrF₂(111) on monolayer MoTe₂", "what": "A dielectric film's permittivity, and the inverse capacitance of its ideal interface, calculated in r²SCAN+rVV10", "check_against_measurements": "The interface capacitance from this method failed its check against measurements, so it is only an ideal, abrupt interface's and shouldn't be taken for a real device's. On six measured capacitors it did worse than guessing, being about 60 m²/F too low for two of amorphous Al₂O₃, for which sapphire stood in, and from 7 too low to 9 too high for the others. The permittivities were far better than guessing, but also missed the bars that were set beforehand: the static one through a few crystals with soft modes, and the electronic one narrowly.", "cell": {"method": "Both lattices are from r²SCAN+rVV10 in VASP, and the channel is strained to fit the film. This is the pair's smallest fit, whose faces needn't be those that would grow. The learned potential PET-MAD, with D3's dispersion, relaxed 32 placings and chose the endings and how the two lie, on a thicker channel that was then cut to one layer. r²SCAN+rVV10 in our DFT code then relaxed the stack to 0.01 eV/Å, within any symmetry that it nearly had, and with the channel's furthest plane of atoms held where that potential left it. The DFT runs have no spin. It wasn't searched for unstable modes, and nothing tests whether the two would react.", "film": {"bulk_lattice_lengths_A": [5.774, 5.774, 5.774], "atoms": 63, "thickness_between_outer_atoms_A": 21.5, "plane_at_the_interface_before_relaxing": "3 F"}, "channel": {"bulk_lattice_lengths_A": [3.546, 3.546, 14.239], "atoms": 12, "thickness_between_outer_atoms_A": 3.6, "plane_at_the_interface_before_relaxing": "4 Te", "strain_in_the_plane": "−0.3% and −0.3%"}, "shortest_distance_across": "3.21 Å, from the channel's Te to the film's F"}, "warnings": ["The film meets the channel with a bare cut of its crystal, whose atoms lack neighbours. A real, passivated face may lie further off, and each Å of vacuum adds 11.3 m²/F."], "definitions": "The permittivity is along the film's normal. For a film of thickness t, 1/C per area is t/(ε ε₀) plus this one interface's inverse capacitance, and a capacitor's other interface adds its own. t counts from where the film would begin if all its atoms had the density of its middle, and each Å by which that plane is moved into the film adds 11.29/ε m²/F. A negative value only means that the film acts thinner than t. The added oxide thickness is the same quantity in Å of SiO₂. The channel's quantum capacitance is left out, and is a further term in series, which can be far larger. Here t counts from 2.17 Å above the channel's highest atom. Our DFT code's own output counts t from the input's dielectric_boundary, midway between the two sides, so it prints another value.", "with_relaxed_ions": {"method": "r²SCAN+rVV10, on 6×6 k-points with 0.026 eV of Fermi–Dirac smearing. A charged sheet over the film draws in 3×10¹² electrons per cm², and the values come from a straight line through the potential's change in the film. The ions relax in its field, at 0 K, with the film free along its normal and in shear but clamped in its plane. In it, freeing the ions lowered the inverse capacitance by over 2 m²/F, which is our sign to check it. For these values the stack was run again, after a tighter relaxation. That moved atoms up to 0.49 Å from the structure below, and for these values t counts from 2.15 Å above the highest atom under the film.", "program": "Our DFT code (PAW, with plane waves that fade out by 627 eV)", "known_error": "Untested on this build. The inverse capacitance failed its check. It can also be sensitive to how tightly a stack was relaxed.", "warnings": ["Some of these results are doubtful; see the notes after them."], "errors_from_the_lines_bend_and_any_leak_alone": {"permittivity": 0.01, "inverse_capacitance_m2_per_F": 0.04}, "static_permittivity": 6.41, "inverse_interface_capacitance_m2_per_F": 6.3, "added_oxide_thickness_A": 2.2, "notes_on_the_results": {"warnings": ["The structure below isn't a minimum, as a tighter relaxation moved atoms by up to 0.49 Å. The frozen values are from before that and the relaxed ones from after, so they differ by more than the ions' response."]}}, "with_frozen_ions": {"method": "r²SCAN+rVV10, on 6×6 k-points with 0.026 eV of Fermi–Dirac smearing. A charged sheet over the film draws in 3×10¹² electrons per cm², and the values come from a straight line through the potential's change in the film. The ions are frozen.", "program": "Our DFT code (PAW, 500 eV)", "known_error": "The permittivity was 5% too high on average, against 36 measured crystals. This inverse capacitance wasn't compared with measurements. A k-mesh twice as fine moved it by up to 0.3 m²/F on ten electrodes. VASP repeated it within 0.5 on five of the six stacks that had a value in both codes.", "warnings": ["Some of these results are doubtful; see the notes after them."], "errors_from_the_lines_bend_and_any_leak_alone": {"permittivity": 0.0006, "inverse_capacitance_m2_per_F": 0.02}, "electronic_permittivity": 2.18, "inverse_interface_capacitance_m2_per_F": 9.5, "added_oxide_thickness_A": 3.3, "notes_on_the_results": {"warnings": ["The structure below isn't a minimum, as a tighter relaxation moved atoms by up to 0.49 Å. The frozen values are from before that and the relaxed ones from after, so they differ by more than the ions' response."]}}, "bulk_crystal": {"method": "The dielectric response of the film's bulk crystal in r²SCAN+rVV10, along the film's normal, at 0 K and in a fixed cell", "program": "our DFT code", "known_error": "Against measurements, the electronic value was 5% too high on average (41 crystals). The static one was a median of 5% off (43), but up to 60% too high where a mode is soft, and over three times too high in rutile.", "pressure_at_this_lattice_GPa": -0.4, "static_permittivity": 6.49, "electronic_permittivity": 2.18}, "structure": {"about": "As relaxed above. The first 63 atoms are the film's.", "cell_in_the_plane_A": [[0.0, 7.072], [-6.124, -3.536]], "symbols": "F Sr F F Sr F F Sr F F Sr F F Sr F F Sr F F Sr F F Sr F F Sr F F Sr F F Sr F F Sr F F Sr F F Sr F F Sr F F Sr F F Sr F F Sr F F Sr F F Sr F F Sr F Te Mo Te Te Mo Te Te Mo Te Te Mo Te", "positions_A": "-4.08 2.38 34.17; -4.08 0.03 33.37; -2.04 1.21 32.53; -4.08 0.03 30.90; -2.04 1.21 30.06; -4.08 2.38 29.23; -2.04 1.21 27.56; -4.08 2.38 26.73; -4.08 0.03 25.90; -4.08 2.38 24.24; -4.08 0.03 23.41; -2.04 1.20 22.58; -4.08 0.02 20.91; -2.04 1.20 20.09; -4.08 2.38 19.26; -2.04 1.20 17.59; -4.08 2.38 16.76; -4.08 0.02 15.92; -4.08 2.37 14.29; -4.08 0.02 13.45; -2.05 1.21 12.65; -6.12 -1.15 34.17; -6.12 3.56 33.37; -4.08 4.74 32.53; -6.12 -3.51 30.90; -4.08 -2.33 30.06; 0.00 2.38 29.23; -4.08 4.74 27.56; -6.12 -1.15 26.73; 0.00 0.03 25.90; -6.12 -1.15 24.24; 0.00 0.03 23.41; -4.08 4.74 22.58; 0.00 0.02 20.91; -4.08 4.74 20.09; -6.12 -1.15 19.26; -4.08 4.74 17.59; 0.00 2.38 16.76; 0.00 0.02 15.92; 0.00 2.38 14.28; 0.00 7.09 13.45; -4.08 4.71 12.70; -2.04 5.92 34.17; -2.04 3.56 33.37; -6.12 1.21 32.53; -2.04 3.56 30.90; 0.00 4.74 30.06; -2.04 -1.15 29.23; 0.00 4.74 27.56; -2.04 5.92 26.73; -2.04 3.56 25.90; -2.04 5.92 24.24; -2.04 3.56 23.41; 0.00 4.74 22.58; -2.04 3.56 20.91; -6.12 1.20 20.09; -2.04 5.92 19.26; -6.12 1.20 17.59; -2.04 5.91 16.76; -2.04 3.56 15.92; -2.04 -1.15 14.28; -2.04 3.55 13.45; -6.12 1.21 12.65; -4.16 -1.63 6.01; -3.15 3.67 7.80; -4.17 -1.62 9.58; -4.17 1.90 6.00; -3.14 0.14 7.80; -4.16 1.90 9.60; -1.10 0.13 6.00; -0.08 5.43 7.80; -1.09 0.12 9.59; -1.11 3.67 6.00; -0.09 1.90 7.80; -1.11 3.66 9.60"}, "run_times": ["structure search with the learned potential PET-MAD and D3 (87 atoms): 260 s on 16 vCPUs (AMD EPYC).", "r²SCAN+rVV10 relaxation of the stack in our DFT code (75 atoms): 467 s on 16 vCPUs (AMD EPYC).", "r²SCAN+rVV10 gating of the stack with frozen ions in our DFT code (75 atoms): 536 s on 16 vCPUs (AMD EPYC).", "r²SCAN+rVV10 gating of the stack with relaxed ions in our DFT code (75 atoms): 2,129 s on 32 vCPUs (AMD EPYC).", "r²SCAN+rVV10 dielectric response of the bulk crystal in our DFT code (3 atoms): 11 s on 16 vCPUs (AMD EPYC).", "r²SCAN+rVV10 gating of the stack with relaxed ions in our DFT code (75 atoms): 1,973 s on 60 vCPUs (Intel Xeon)."]}